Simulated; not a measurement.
{"fragment": "Ru(PhEt)(chd)", "formula": "RuC14H18", "covered_by": "CO*, 12 in the cell, or 7.5 a nm²", "abbreviations": {"PhEt": "ethylbenzene, C8H10", "chd": "1,3-cyclohexadiene, C6H8"}, "face": "Ru(0001)", "about": "Part of a network of reactions for the thermal atomic layer deposition of Ru on itself. The slab was cut from the crystal at rev-vdW-DF2's lattice (a = 2.711, c = 4.276 Å), and is 6.4 Å thick, with its lowest 50% of atoms held. In rev-vdW-DF2's tests of this slab with Cl, CO and an adatom, a finer k-mesh than the energies' moved an energy of adsorption by up to 0.01 eV (0.5%), a wider cell (where the site was the same) by 0.01 eV (0.6%), and more held layers by 0.07 eV (3.3%), where the percentages are of those energies' mean size.", "method": "Plane-wave PAW DFT in our DFT code. rev-vdW-DF2 made the structures and vibrations, from starts that learned potentials proposed, and r²SCAN+rVV10, optB88-vdW and RPBE are single points on those structures. optB88-vdW is close kin to rev-vdW-DF2, so their agreement shows little. RPBE has no dispersion, so it binds large fragments too weakly, to the slab and to each other. A star marks what is adsorbed. Energies are electronic, with no zero-point energy unless they say so. PET-MAD ran with D3 dispersion. The slab is Ru100, with its lowest 50 atoms held, in a cell of 1.59 nm² by 27.5 Å, with a dipole correction. Its k-mesh is 2×2 shifted for structures and 3×3 shifted for energies, which are extrapolated from a Gaussian smearing of 0.2 eV. Each energy had a search for lower electronic states. rev-vdW-DF2's also tested for a magnet, and the other methods have spin only where it found one. In a bond or a structure the slab's atoms are marked (s) and the layer's (l), and z is from the slab's highest atom under the layer alone. Atoms count as bonded within 1.22 times the sum of their covalent radii plus 0.1 Å, and hollows of different stacking aren't told apart. Wavenumbers are with the slab held still, so by the reduced mass the stretch of a bond to one of its atoms is too low, by up to about half where that atom is much the lighter. The layer is held still too, so the stretch of a heavy atom's bond to one of its light atoms can be several times too low. The layer's copies are spectators, and whatever the equation names is added to them. Every structure has that same count, which stay whole on the slab but are arranged anew, and its energy is taken against the layer alone, as its own search arranged it, which needn't be the lowest way. What is added can squeeze the spectators into the rest of a small cell, which can cost more than on a wide face at this coverage. Only a metal atom that is added, bare or in a complex, may bond to spectators, and not if one of its ligands is their like. Any other bond to one counts as another species, and so as another step. Whether such a layer would form, or last at a process's temperature, isn't tested here.", "the_layer_alone_in_rev-vdW-DF2": {"copies_by_their_bonds": {"C to 1 Ru": 9, "C to 3 Ru": 3}}, "known_errors": ["Against 9 binding energies of H, O and small molecules on Ru, Rh and Ir, derived from measurements, the mean absolute error was 0.33 eV (29% of the mean size) in rev-vdW-DF2, 0.49 (43%) in r²SCAN+rVV10, 0.33 (29%) in optB88-vdW and 0.29 (25%) in RPBE. In rev-vdW-DF2, all of them were too strong. RPBE's error is mostly that of NH₃ and two alkanes, which it binds too weakly or not at all. In rev-vdW-DF2, 7 differences between them of over 0.2 eV (0.61 on average) were 25% off, and 100% had the right sign. So rev-vdW-DF2 missed our pass mark (0.2 eV and 25%, with differences under 50% off and 85% right in sign). Trends between faces are barely tested. No measured case had a halogen, a precursor or a large ligand, or was on Mo or a compound.", "In all 26 whole reactions that were checked against tabulated enthalpies (of metal halides, carbonyls and RuO₄), all four methods put the way from the gaseous precursor to the film too far uphill, by a mean 1.6 to 1.9 eV a molecule (47% to 57% of the mean size). Their spread doesn't show this error, and how it's shared among the steps is unknown.", "That check is of clean faces. Among spectators only two values were checked, water's binding among O on Ru and CO's barrier to burning among O on Rh (with 0.44 of a layer, against the measured 0.5), and the mean absolute error was 0.18 eV (20% of the mean size) in rev-vdW-DF2, 0.33 (37%) in r²SCAN+rVV10, 0.18 (21%) in optB88-vdW and 0.27 (30%) in RPBE. These are too few for a pass.", "A lower arrangement may exist. A fragment that is no step's reactant has seldom had such a start.", "Of 161 random states and tops on covered faces, a search twice as long from another seed found one lower by over 0.1 eV for 29 (18%), by 1.12 eV at most, and only a higher one for 25. It found one for 1 of the 2 that had none.", "In 14 random cases with no spin in the narrower cells, VASP's r²SCAN+rVV10 gave the saddles' heights over their two ends within 0.008 eV of this program's on average (1.0% of their mean size), and 0.04 eV at worst."], "search": "The learned potential PET-MAD relaxed 56 starts, and then 32 changes to the lowest. The starts brought the free molecule down onto the layer or into a hole in it, or took its poses from the clean face, so a lower form may lie behind a barrier. Another learned potential relaxed the lowest again. DFT relaxed 5 of the proposed structures.", "reaction": "Ru(PhEt)(chd)(g) → Ru(PhEt)(chd)*", "its_energy_eV": {"covered": {"rev-vdW-DF2": -1.97, "r²SCAN+rVV10": -2.35, "optB88-vdW": -1.81, "RPBE": 1.87, "range": "4.22 eV, 211% of their mean size (0.54 eV without RPBE)", "signs": "differ, but only by RPBE's"}, "clean": {"rev-vdW-DF2": -1.94, "r²SCAN+rVV10": -2.39, "optB88-vdW": -1.85, "RPBE": 0.39}}, "rise_from_the_clean_face_eV": {"rev-vdW-DF2": -0.03, "r²SCAN+rVV10": 0.04, "optB88-vdW": 0.04, "RPBE": 1.48, "range": "1.51 eV, 380% of their mean size (0.07 eV without RPBE)", "signs": "too near zero to tell"}, "in_rev-vdW-DF2": {"bonded": "C to 1 Ru (×4)", "bonded_on_the_clean_face": "C to 1 Ru (×4)", "bonds_to_the_slab_Å": {"C10–Ru(s)": [2.32], "C14–Ru(s)": [2.23], "C16–Ru(s)": [2.46], "C18–Ru(s)": [2.29]}, "own_bonds_Å": {"C2–C6": 1.53, "Ru1–C9": 2.12, "C6–C9": 1.5, "Ru1–C10": 2.33, "C9–C10": 1.46, "Ru1–C12": 2.25, "C10–C12": 1.46, "Ru1–C14": 2.28, "C12–C14": 1.46, "Ru1–C16": 2.27, "C14–C16": 1.46, "Ru1–C18": 2.3, "C9–C18": 1.46, "C16–C18": 1.45, "Ru1–C20": 2.15, "Ru1–C22": 2.14, "C20–C22": 1.43, "Ru1–C24": 2.14, "C22–C24": 1.43, "C24–C26": 1.52, "C26–C29": 1.54, "Ru1–C32": 2.16, "C20–C32": 1.43, "C29–C32": 1.52}, "bader_charge_e": 0.38, "bader_charges_e": {"Ru1": 0.67, "C2": 0.02, "C6": 0.03, "C9": -0.07, "C10": -0.17, "C12": -0.17, "C14": -0.19, "C16": -0.18, "C18": -0.18, "C20": -0.09, "C22": -0.1, "C24": -0.1, "C26": 0.05, "C29": 0.05, "C32": -0.11}, "work_function_eV": {"the_layer_alone": 6.45, "with_it": 5.04}, "wavenumbers_cm-1": "38 47 65 79 89 102 110 120 132 135 168 187 210 218 272 286 305 360 375 392 409 432 436 476 507 518 552 562 572 599 703 750 776 785 819 825 844 850 863 868 879 904 907 928 933 958 974 988 991 994 999 1023 1051 1057 1093 1104 1110 1132 1161 1166 1222 1230 1244 1261 1283 1301 1304 1315 1319 1352 1361 1367 1373 1388 1404 1413 1420 1444 1445 1450 1452 2454 2906 2918 2965 2966 2972 2988 3031 3041 3047 3053 3060 3076 3090 3091 3095 3100 3111", "to_the_nearest_spectators_Å": ["H19–O(l) 1.98", "H11–O(l) 2.24", "H13–O(l) 2.31"], "structure_Å": "Ru1 0.00 0.00 3.97; C2 3.71 0.62 3.92; H3 4.70 1.10 3.91; H4 3.28 0.75 4.92; H5 3.86 -0.45 3.74; C6 2.81 1.26 2.87; H7 2.63 2.32 3.11; H8 3.42 1.28 1.90; C9 1.49 0.60 2.59; C10 1.36 -0.82 2.26; H11 2.14 -1.50 2.60; C12 0.01 -1.37 2.18; H13 -0.12 -2.44 2.37; C14 -1.18 -0.53 2.09; H15 -2.14 -0.92 2.42; C16 -0.96 0.91 2.13; H17 -1.82 1.57 2.33; C18 0.37 1.48 2.24; H19 0.44 2.52 2.55; C20 0.82 -0.42 5.91; H21 1.88 -0.63 6.04; C22 0.33 0.92 5.87; H23 1.00 1.77 5.98; C24 -1.05 1.05 5.51; H25 -1.41 2.06 5.28; C26 -2.09 0.09 6.03; H27 -3.00 0.17 5.42; H28 -2.39 0.40 7.05; C29 -1.57 -1.37 6.03; H30 -1.63 -1.81 7.04; H31 -2.18 -2.00 5.38; C32 -0.12 -1.44 5.57; H33 0.27 -2.44 5.39; Ru(s) 1.44 -0.90 -0.05; Ru(s) -1.25 -0.92 -0.11; Ru(s) 0.08 1.44 -0.04; O(l) 0.10 4.47 2.54; O(l) 4.19 -2.42 2.53; O(l) 1.46 -4.09 2.63"}, "run_times": ["a search for a fragment's layers with the learned potential PET-MAD (162 atoms): 6,387 s on 16 vCPUs (Intel Xeon).", "anneals by molecular dynamics, and relaxations with a learned potential, and not DFT (124 atoms): 108 s on one shared H100.", "relaxations with a learned potential, and not DFT, 2 runs (124 to 157 atoms): 2 s each on one shared H100.", "rev-vdW-DF2 relaxation of a slab in our DFT code, 9 runs (124 to 157 atoms): 232 to 1,988 s each on 16 vCPUs (AMD EPYC, Intel Xeon).", "rev-vdW-DF2 single point on a slab in our DFT code, with a search for lower electronic states, 3 runs (124 atoms): 91 to 3,045 s each on 16 vCPUs (AMD EPYC, Intel Xeon).", "a search for a fragment's poses with the learned potential PET-MAD (133 atoms): 677 s on 16 vCPUs (AMD EPYC).", "a search for a fragment's poses among spectators with the learned potential PET-MAD (157 atoms): 751 s on 16 vCPUs (Intel Xeon).", "r²SCAN+rVV10 single point on a slab in our DFT code, with a search for lower electronic states, 2 runs (124 to 157 atoms): 557 to 1,275 s each on 16 vCPUs (AMD EPYC, Intel Xeon).", "optB88-vdW single point on a slab in our DFT code, with a search for lower electronic states, 2 runs (124 to 157 atoms): 215 to 563 s each on 16 vCPUs (Intel Xeon).", "RPBE single point on a slab in our DFT code, with a search for lower electronic states, 2 runs (124 to 157 atoms): 228 to 251 s each on 16 vCPUs (Intel Xeon).", "a run of our DFT code that needed more memory (157 atoms): 494 s on 16 vCPUs (Intel Xeon).", "rev-vdW-DF2 single point on a slab in our DFT code, with a search for lower electronic states (157 atoms): 463 s on 32 vCPUs (AMD EPYC).", "rev-vdW-DF2 force constants of an adsorbate by finite differences in our DFT code, 6 runs (157 atoms): 1,634 to 5,174 s each on 16 vCPUs (AMD EPYC, Intel Xeon)."]}